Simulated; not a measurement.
{"formula": "KB5O6(OH)4·2H2O", "space_group": "Aea2", "property": "effective masses", "method": {"name": "r²SCAN+rVV10 without spin–orbit coupling or phonons, as the bare bands' conductivity masses, averaged over each edge's carriers at 300 K", "program": "The DFT code and BoltzTraP2 26.3.1", "known_error": "We have no test on bands as narrow as its holes', whose masses depend strongly on the functional, and whose real carriers often hop as small polarons, while in our tests the electrons' masses of 12 semiconductors were 8% off HSE06's."}, "notes": ["The layers lie in the ac plane.", "A carrier's mass is the harmonic mean over directions.", "The distance to the next band is the least at one k-point, among the states within 0.1 eV of the edge.", "A density-of-states mass gives the effective density of states at 300 K, and can lie under the conductivity mass where a band isn't parabolic.", "The remaining notes are on the crystal's structure and ground state.", "The gap in r²SCAN+rVV10 is typically 20 to 30% too narrow, by our tests."], "caution": "The crystal's structure or ground state is in some doubt; see the notes after the results.", "values": {"electron_mass_mₑ": 0.6, "electron_masses_by_direction_mₑ": {"along c": 0.57, "along b": 0.57, "along a": 0.66}, "electron_mass_within_layers_mₑ": 0.61, "electron_density_of_states_mass_mₑ": 0.6, "effective_density_of_conduction_states_at_300_K_per_cm3": 1.2e+19, "conduction_bottom_at": "Γ", "distance_to_the_next_conduction_band_eV": 0.89, "hole_mass_mₑ": 11, "hole_masses_by_direction_mₑ": {"along a": 7.6, "along b": 14, "along c": 14}, "hole_mass_within_layers_mₑ": 9.9, "hole_density_of_states_mass_mₑ": 7.8, "effective_density_of_valence_states_at_300_K_per_cm3": 5.5e+20, "valence_top_at": "Γ", "distance_to_the_next_valence_band_eV": 0.0}, "structure": {"cell": {"a": 10.951, "b": 11.071, "c": 8.826}, "sites": [["K", "4a", 0, 0, -0.0017], ["H", "8b", 0.0119, 0.2427, 0.2699], ["H", "8b", 0.0237, 0.3566, 0.1639], ["H", "8b", 0.1609, 0.1721, 0.7295], ["H", "8b", 0.251, 0.3147, 0.1442], ["B", "4a", 0, 0, 0.4025], ["B", "8b", 0.1909, 0.0949, 0.3071], ["B", "8b", 0.2067, 0.4454, 0.9996], ["O", "8b", 0.0145, 0.1736, 0.7571], ["O", "8b", 0.0672, 0.0855, 0.3051], ["O", "8b", 0.0836, 0.4305, 1.0003], ["O", "8b", 0.215, 0.3851, 0.5917], ["O", "8b", 0.2379, 0.0268, 0.9031], ["O", "8b", 0.2486, 0.1742, 0.2135]], "relaxed_in": "r²SCAN+rVV10", "starting_structure": "a calculated one from the Materials Project"}, "ground_state": {"method": "r²SCAN+rVV10", "program": "dft", "energy_above_hull_meV_per_atom": 6, "magnetic_order": "none"}, "notes_on_the_results": {"notes": ["The remaining notes are on the crystal's structure and ground state.", "Learned potentials relaxed some other structures of this formula and put them higher, and DFT didn't calculate them, so one may still be lower."]}, "run_times": {"this_property": ["r²SCAN+rVV10 single point with band energies, 7 runs (52 atoms, 24 k-points): from 13 s (bands at 1 k-point) to 2.6 min (bands at 320 k-points) on 16 vCPUs (AMD EPYC), summing to 7.0 min.", "BoltzTraP2, band interpolation and Boltzmann transport (52 atoms, 9 bands, 248 irreducible k-points): 7 s on 4 vCPUs (Intel Xeon).", "Together these used 1.9 vCPU-hours."]}}